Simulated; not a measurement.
{"formula": "Na2In2SiS6", "space_group": "Cc", "property": "relaxed structure and ground state", "method": {"name": "r²SCAN0", "program": "dft", "in_general": "The crystal is relaxed with density functional theory in a plane-wave PAW code, using r²SCAN0, a hybrid of r²SCAN with a quarter of exact exchange, with spin. DFT starts from a learned potential's guess (PET-MAD or PET-OMat) where that lies near the starting structure, and from the starting structure too where the guess goes far. A few collinear magnetic orders are tried wherever a moment survives, and the relaxation keeps the starting symmetry unless such an order lowers it. All this is at 0 K, for perfectly ordered crystals, without zero-point energy, spin–orbit coupling, a Hubbard U or long-range dispersion forces. Here r²SCAN relaxes each crystal first and searches its magnetic orders. r²SCAN0 then relaxes it again on a coarser k-mesh, and its energy is corrected to the usual mesh by the change that r²SCAN shows between the two. In HSE06, where we tested it, that leaves an error of about 2 meV per atom in an insulator, and up to 20 in a metal. Where both functionals give a crystal no moments and a gap of over 0.15 eV, and r²SCAN shows that the coarser mesh displaces its structure, that is corrected in the same way.", "caveats": ["r²SCAN0 is meant for wide gaps. In our tests, those that it put under 5 eV were 0.8 eV too wide on average."]}, "structure": {"cell": {"a": 11.977, "b": 7.884, "c": 12.271, "beta": 108.23}, "sites": [["Na", "4a", 0, 0.0711, 0], ["Na", "4a", 0.2205, 0.29, 0.6805], ["In", "4a", 0.0443, 0.4122, 0.3174], ["In", "4a", 0.3618, 0.0522, 0.0154], ["Si", "4a", 0.2985, 0.2171, 0.259], ["S", "4a", 0.0239, 0.2798, 0.4892], ["S", "4a", 0.2248, 0.0074, 0.3194], ["S", "4a", 0.2256, 0.2332, 0.0789], ["S", "4a", 0.2561, 0.4427, 0.3345], ["S", "4a", 0.4222, 0.2028, 0.6334], ["S", "4a", 0.4846, 0.2171, 0.3087]], "relaxed_in": "r²SCAN0", "starting_structure": "a measured one from the Crystallography Open Database", "before_relaxation": {"space_group": "Cc", "cell": {"a": 11.983, "b": 7.786, "c": 12.126, "beta": 108.15}, "sites": [["Na", "4a", 0, 0.0696, 0], ["Na", "4a", 0.2175, 0.3169, 0.661], ["In", "4a", 0.0348, 0.4168, 0.3085], ["In", "4a", 0.3516, 0.0585, 0.0054], ["Si", "4a", 0.2909, 0.22, 0.2539], ["S", "4a", 0.0159, 0.2791, 0.4813], ["S", "4a", 0.216, 0.0031, 0.3085], ["S", "4a", 0.2194, 0.2454, 0.0715], ["S", "4a", 0.2478, 0.4441, 0.3333], ["S", "4a", 0.4147, 0.1982, 0.623], ["S", "4a", 0.4765, 0.2237, 0.3024]]}}, "values": {"volume_Å3_per_atom": 25.01, "density_g_per_cm3": 2.99, "formation_energy_eV_per_atom": -1.091, "band_gap_eV": 4.51, "least_direct_gap_eV": 4.51, "magnetic_order": "none"}, "measured": ["Measured at an unlisted temperature: a = 11.983 Å, b = 7.786 Å, c = 12.126 Å and β = 108.15° (Yohannan and Vidyasagar, Journal of Solid State Chemistry, 2016; COD 1561502). The relaxed volume is 2.4% larger. In the measured cell, the relaxed fractional coordinates put every atom within 0.27 Å of its measured place."], "notes_on_the_results": {"notes": ["Relaxed Na₂In₂SiS₆: space group Cc, 22 atoms in the primitive cell, 25.01 Å³ per atom, 2.99 g/cm³", "Neighbours: Na1 has 5 S at 2.77 to 2.99 Å [distorted NaS₅ trigonal bipyramid]. Na2 has 4 S at 2.74 to 2.89 Å [NaS₄ tetrahedron, angles 94 to 121°]. In1 and In2 have 4 S at 2.43 to 2.50 Å [InS₄ tetrahedron, angles 96 to 117°]. Si has 4 S (2 at 2.11, 1 at 2.12 and 1 at 2.14 Å) [SiS₄ tetrahedron, angles 104 to 115°]. S1 and S5 have 2 In at 2.43 to 2.45 Å (100 to 103° apart) and 2 Na at 2.74 to 2.79 Å. S2, S3 and S6 have 1 Si at 2.11 to 2.12 Å, 1 In at 2.47 to 2.50 Å (Si–S–In 101 to 106°) and 1 Na at 2.84 to 2.89 Å. S4 has 1 Si at 2.14 Å, 1 In at 2.49 Å and 2 Na at 2.77 and 2.99 Å. The shortest In–Si distance is 3.55 Å, Na–Si 3.59 Å, In–In 3.75 Å and Na–In 3.87 Å.", "DFT ends in this structure both from the starting structure and from a learned potential's guess. Those two relaxations were in r²SCAN, from whose result r²SCAN0 went on.", "Formation energy: −1.091 eV per atom, from bcc Na (space group Im-3m), tetragonal In (space group I4/mmm), Si (space group Fd-3m) and orthorhombic S₈ (space group Fddd).", "Magnetism: no moments.", "r²SCAN had relaxed the crystal to 25.26 Å³ per atom.", "Band gap (r²SCAN0): 4.51 eV, direct, at Γ. On this structure r²SCAN's gap is 2.93 eV, and direct. r²SCAN0 is meant for wide gaps. In our tests, those that it put under 5 eV were 0.8 eV too wide on average."]}, "run_times": {"this_calculation": ["The learned potential PET-MAD, first guess at the structure, which DFT may not use (22 atoms): 13 s on 4 vCPUs (AMD EPYC).", "r²SCAN single point, 4 runs (22 atoms): from 13 s (72 k-points) to 22 s (24 k-points, spin-polarised) on 16 vCPUs, summing to 67 s.", "r²SCAN single point (22 atoms, 15 k-points): 9 s on 4 vCPUs (AMD EPYC).", "r²SCAN relaxation, 2 runs (22 atoms, 6 steps): 11 s (15 k-points) and 20 s (24 k-points) on 16 vCPUs (Intel Xeon).", "r²SCAN0 relaxation (22 atoms, 15 k-points, 6 steps): 1.7 min on 16 vCPUs (AMD EPYC).", "r²SCAN single point with band energies (22 atoms, 24 k-points, bands at 54 k-points): 22 s on 16 vCPUs (Intel Xeon).", "r²SCAN single point with band energies (22 atoms, 24 k-points, bands at 5 k-points): 24 s on 4 vCPUs (AMD EPYC).", "r²SCAN0 single point (22 atoms, 24 k-points): 22 s on 32 vCPUs (AMD EPYC).", "Together these used 75 vCPU-minutes."]}}